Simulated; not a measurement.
{"formula": "Fe2Ni8Pd", "space_group": "C2/m", "property": "Bader charges", "method": {"name": "r²SCAN, with Bader's analysis of the density", "program": "our DFT code", "known_error": "In our tests on over 100 crystals, our DFT code's and VASP's mean charges of an element differed by 0.01 e in the median, and by about 0.3 e at most, in perchlorates, where our DFT code's match a calculation with all the electrons."}, "notes": ["Sites are numbered by element in the order of the structure's list, and are given only where an element's atoms differ by 0.05 e or more.", "A Bader charge is not an oxidation state: in a salt it's usually smaller, and in an alloy it also counts how the atoms share the space.", "Our own script averages the atoms' charges, and gives any maximum of the density on a bond between two like atoms of a non-metal or metalloid to those atoms.", "Electrons between the atoms, as in an electride, count as an atom's unless the density has a maximum there.", "The remaining notes are on the crystal's structure and ground state.", "r²SCAN puts the magnetic metals Cr, Fe and Co too low in energy beside many of their compounds, so one that has been made can seem unstable, most of all where that element is among its competing phases.", "r²SCAN can give a metal moments that are too large, or that the real one lacks, and can choose the wrong order."], "values": {"mean_charges_e": {"Fe": 0.46, "Ni": -0.07, "Pd": -0.4}, "charges_of_unlike_sites_e": {"Ni1": -0.09, "Ni2": -0.1, "Ni3": -0.08, "Ni4": 0.0}, "mean_basin_volumes_Å3": {"Fe": 10.3, "Ni": 11.0, "Pd": 14.7}}, "structure": {"cell": {"a": 12.793, "b": 3.543, "c": 5.665, "beta": 106.05}, "sites": [["Fe", "4i", 0.2743, 0, 0.3522], ["Ni", "4i", 0.0934, 0, 0.4608], ["Ni", "4i", 0.1828, 0, 0.9073], ["Ni", "4i", 0.3574, 0, 0.8033], ["Ni", "4i", 0.4534, 0, 0.281], ["Pd", "2a", 0, 0, 0]], "relaxed_in": "r²SCAN", "starting_structure": "a calculated one from the Alexandria database"}, "ground_state": {"method": "r²SCAN", "program": "our DFT code", "energy_above_hull_meV_per_atom": 60, "magnetic_order": "ferromagnetic"}, "run_times": {"this_property": ["Our DFT code, r²SCAN single point with Bader charges (11 atoms, 800 k-points, spin-polarised): 2.1 min on 16 vCPUs (Intel Xeon)."]}}